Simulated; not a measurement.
{"formula": "NbW2Te2Se4", "space_group": "P3m1", "property": "band gap", "method": {"name": "HSE06, without phonons or spin–orbit coupling", "program": "dft", "known_error": "In our tests HSE06 left no gap in two magnets that are measured to have one of about 1 eV or more."}, "notes": ["The calculation keeps the crystal's symmetry, so it could miss a gap that needs orbitals or charges to order, or atoms to pair.", "Spin–orbit coupling, which is left out, can open a gap in a partly filled 4d or 5d shell.", "An atomic sphere holds only a third to three quarters of a 4d or 5d ion's spin.", "The remaining notes are on the crystal's structure and ground state.", "r²SCAN+rVV10 can give a metal moments that are too large, or that the real one lacks, and can choose the wrong order."], "caution": "The crystal's structure or ground state is in some doubt; see the notes after the results.", "values": {"band_gap_eV": 0.0, "sizes_of_the_largest_moments_within_atomic_spheres_μB": {"Nb": 0.39, "Te": 0.12}}, "structure": {"cell": {"a": 3.378, "c": 21.176}, "sites": [["Nb", "1a", 0, 0, 0], ["W", "1a", 0, 0, 0.3606], ["W", "1b", "1/3", "2/3", 0.6679], ["Te", "1b", "1/3", "2/3", 0.0938], ["Te", "1b", "1/3", "2/3", 0.9063], ["Se", "1a", 0, 0, 0.5905], ["Se", "1a", 0, 0, 0.7453], ["Se", "1b", "1/3", "2/3", 0.2832], ["Se", "1b", "1/3", "2/3", 0.438]], "relaxed_in": "r²SCAN+rVV10", "starting_structure": "a calculated one from the Alexandria database"}, "ground_state": {"method": "r²SCAN+rVV10", "program": "dft", "energy_above_hull_meV_per_atom": 77, "band_gap_eV": 0.0, "band_gap_with_spin_orbit_eV": 0.0, "magnetic_order": "ferromagnetic", "kind_of_order_is_decided_in_this_method": false}, "notes_on_the_results": {"notes": ["The valence and conduction bands overlap, by at least 0.57 eV.", "It isn't counted as a half-metal in HSE06: the majority spin has a gap of 0.96 eV, but the Fermi level lies at or beyond its lower edge.", "The remaining notes are on the crystal's structure and ground state.", "The magnetic order is undecided, since the lowest states are too close to rank with confidence."]}, "run_times": {"this_property": ["HSE06 single point with band energies (9 atoms, 144 k-points, bands at 10 k-points, spin-polarised): 3.9 min on 16 vCPUs (Intel Xeon).", "HSE06 single point with band energies (9 atoms, 144 k-points, bands at 10 k-points, spin-polarised): 83 s on 32 vCPUs (AMD EPYC).", "PBEsol+U single point, 4 runs (9 atoms, 25 k-points, spin-polarised): 7 to 11 s each on 4 vCPUs (AMD EPYC), summing to 35 s.", "PBEsol+U search for the lowest filling of the orbitals (9 atoms, 25 k-points, spin-polarised, light settings): 82 s on 4 vCPUs (AMD EPYC).", "Together these used 1.9 vCPU-hours."]}}